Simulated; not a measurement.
{"formula": "Y(CN2)F", "space_group": "P2_1/m", "property": "lattice thermal conductivity", "of": {"temperature_K": 600}, "method": {"name": "the phonons' Boltzmann equation with three-phonon, four-phonon and isotope scattering, and wave-like tunnelling between branches, on forces from r²SCAN", "program": "The DFT code, phono3py 4.13 and FourPhonon 1.3, with our own scripts for the force constants", "known_error": "In our test of r²SCAN near 300 K on 7 crystals with such strongly damped phonons, it was typically a factor of 1.4 from the measured value, and mostly too low."}, "notes": ["The crystal is taken as perfectly ordered, and any mixing of its elements on one kind of site, as in a solid solution, would usually lower the conductivity, and greatly if their masses differ widely.", "The conductivity is a mean over directions, for the perfect lattice as it is at 0 K, whether or not that survives to this temperature.", "The force constants were fitted to the forces in 142 randomly displaced supercells, with Born charges found by perturbation theory with r²SCAN.", "The strongest bonds set the cubic forces' share, which says little of a loosely held atom.", "The carriers' medians are weighted by the heat that each mode carries, and that of the free path needn't be the product of the other two. These medians follow whichever modes still carry the heat, so more scattering can raise them.", "The carriers' speed along a direction is only its part that way, and the figures that name no direction are of the mean.", "Branches are counted from the lowest at each wavevector.", "The phonons' mesh has 945 wavevectors, and a listed mode's share of the heat is that of all its equivalent wavevectors together. The modes nearest Γ also stand for the longer waves that the mesh misses, so their shares, and those of the lowest frequencies, depend on the mesh.", "Tunnelling between branches is in the conductivity, and is left out of the shares of the heat and of the medians.", "An element's sites are numbered in the order in which the structure lists them.", "Wavevectors q are in the reciprocal axes of the conventional cell.", "The remaining notes are on the crystal's structure and ground state.", "The gap in r²SCAN is typically 20 to 30% too narrow, by our tests."], "caution": "Some of these results are doubtful; see the notes after them.", "structure": {"cell": {"a": 5.421, "b": 3.504, "c": 6.452, "beta": 97.38}, "sites": [["Y", "2e", 0.1443, 0.25, 0.2687], ["C", "2e", 0.3517, 0.25, 0.8318], ["N", "2e", 0.1381, 0.25, 0.8803], ["N", "2e", 0.5595, 0.25, 0.7831], ["F", "2e", 0.8346, 0.25, 0.4867]], "relaxed_in": "r²SCAN", "starting_structure": "a calculated one from the Alexandria database"}, "values": {"conductivity_W_per_m_K": 3.2, "conductivity_by_axis_W_per_m_K": {"a": 3.6, "b": 3.6, "c": 2.8}, "principal_conductivities_W_per_m_K": [1.9, 3.6, 4.2], "isotopically_pure_conductivity_W_per_m_K": 3.2, "conductivity_in_100_nm_grains_W_per_m_K": 2.8, "conductivity_by_axis_within_one_100_nm_grain_W_per_m_K": {"a": 3.0, "b": 3.1, "c": 2.4}, "frequency_below_which_heat_is_carried_in_100_nm_grains_cm-1": {"50%": 89, "90%": 257}, "percent_of_heat_by_the_lowest_three_branches_in_100_nm_grains": 72, "lattice_thermal_diffusivity_mm2_per_s": 1.1, "isochoric_heat_capacity_MJ_per_m3_K": 2.92, "heat_carriers": {"median_free_path_nm": 10, "median_speed_km_per_s": 3.3, "median_lifetime_ps": 2.8, "percent_of_heat_capacity_that_carries_half_the_heat": 1.1}, "heat_carriers_along_the_best_direction": {"median_speed_km_per_s": 2.7, "median_lifetime_ps": 3.4, "percent_of_heat_capacity_that_carries_half_the_heat": 0.46}, "heat_carriers_along_the_worst_direction": {"median_speed_km_per_s": 2.1, "median_lifetime_ps": 3.1, "percent_of_heat_capacity_that_carries_half_the_heat": 0.58}, "frequency_below_which_heat_is_carried_cm-1": {"50%": 81, "90%": 227}, "percent_of_heat_by_frequency_cm-1": {"0 to 50": 26, "50 to 100": 37, "100 to 150": 17, "150 to 200": 7, "200 to 250": 3, "250 to 300": 3, "300 to 350": 3, "over 350": 2}, "percent_of_heat_by_branch": {"1": 25, "2": 24, "3": 28, "4": 5, "5": 4, "6": 2, "7 to 30": 12}, "modes_that_carry_the_most_heat": [{"branch": 3, "at": "q = (1/9, 1/15, 0)", "equivalent_wavevectors": 4, "frequency_cm-1": 64, "speed_km_per_s": 6.7, "lifetime_ps": 7.1, "percent_of_heat": 2.6}, {"branch": 3, "at": "q = (0, 0, 1/7)", "equivalent_wavevectors": 2, "frequency_cm-1": 44, "speed_km_per_s": 6.7, "lifetime_ps": 11, "percent_of_heat": 2.6}, {"branch": 3, "at": "q = (0, 1/15, 0)", "equivalent_wavevectors": 2, "frequency_cm-1": 43, "speed_km_per_s": 6.7, "lifetime_ps": 13, "percent_of_heat": 2.6}, {"branch": 3, "at": "q = (1/9, 0, 0)", "equivalent_wavevectors": 2, "frequency_cm-1": 53, "speed_km_per_s": 8.0, "lifetime_ps": 8.1, "percent_of_heat": 2.5}, {"branch": 1, "at": "q = (1/9, 1/15, 0)", "equivalent_wavevectors": 4, "frequency_cm-1": 28, "speed_km_per_s": 3.4, "lifetime_ps": 16, "percent_of_heat": 1.6}, {"branch": 3, "at": "q = (1/9, 0, −1/7)", "equivalent_wavevectors": 2, "frequency_cm-1": 78, "speed_km_per_s": 7.9, "lifetime_ps": 5.2, "percent_of_heat": 1.6}, {"branch": 3, "at": "q = (1/9, 1/15, −1/7)", "equivalent_wavevectors": 4, "frequency_cm-1": 84, "speed_km_per_s": 7.2, "lifetime_ps": 3.7, "percent_of_heat": 1.6}, {"branch": 2, "at": "q = (0, 1/15, 1/7)", "equivalent_wavevectors": 4, "frequency_cm-1": 37, "speed_km_per_s": 4.1, "lifetime_ps": 9.6, "percent_of_heat": 1.4}], "heat_capacity_weighted_anharmonic_linewidth_percent_of_frequency": 5.3, "cubic_forces_at_classical_thermal_displacements_percent_of_harmonic": 20, "four_phonon_percent_of_heat_carrying_phonons_scattering": 13, "tunnelling_percent_of_conductivity": 17}, "ground_state": {"method": "r²SCAN", "program": "dft", "energy_above_hull_meV_per_atom": 12, "magnetic_order": "none"}, "notes_on_the_results": {"notes": ["The direction of the lowest principal value lies 31° from the normal to a and b.", "The conductivity would be 20% higher without four-phonon scattering, and unchanged in the relaxation-time approximation.", "Our own correction for the longest sound waves, which phono3py's mesh samples poorly, gives 10% of the conductivity.", "The grains' walls are taken to scatter every phonon. The conductivity in grains includes 0.54 W/(m K) of tunnelling, which was calculated again with the walls' scattering added to the modes' widths. The values by axis within one grain include tunnelling.", "Tunnelling isn't calculated again for the mean values without four-phonon scattering and with one isotope of each element, but is held at 0.54 W/(m K).", "By the fitted force constants, the lowest optical mode at Γ is 125 cm⁻¹, moving the atoms mostly along b, with 85% of its kinetic energy on Y and 11% on N (10% on N2); and the lowest mode of the waves that double the cell, at q = (1/2, 0, 0), is 67 cm⁻¹, moving the atoms mostly along c, with 75% of its kinetic energy on Y, 13% on N and 12% on F. A mode can be low because its atoms are heavy, so these shares needn't show which atom is held most loosely.", "At 600 K its phonons are strongly damped. Heat then also shifts their frequencies, which is left out, and can change the value by a third or more.", "A separate calculation of its harmonic spectrum, by frozen waves, found no imaginary mode at its own wavevectors."]}, "run_times": {"this_property": ["Drawing of randomly displaced supercells: 2 s on 4 vCPUs (AMD EPYC).", "r²SCAN single point, 144 runs: from 7 s (30 atoms, 2×2×2 k-mesh) to 24 s (50 atoms, 2×2×2 k-mesh) on 4 vCPUs (AMD EPYC), summing to 35 min.", "r²SCAN single point, 2 runs (50 atoms, 12 k-points): 9 to 10 s each on 16 vCPUs (AMD EPYC).", "r²SCAN DFPT permittivity and Born charges with their ground state (10 atoms, 80 k-points, further k-points of its own for the field's response): 7 s on 16 vCPUs (AMD EPYC).", "phono3py and FourPhonon, phonon Boltzmann transport with three-phonon scattering and randomly sampled four-phonon processes, after a fit of force constants to given forces (10 atoms, 945 three-phonon q-points): 5.5 min on 16 vCPUs (AMD EPYC).", "Together these used 3.9 vCPU-hours."]}}